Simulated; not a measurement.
{"material": "rutile TiO₂ with 1 Al for Ti and 1 interstitial H in 8 formula units, in the lowest arrangement found, as a (101) film clamped to the lattice of RuO₂", "wanted": "its permittivity, soft modes and gap, as a capacitor's dielectric", "series": ["rutile TiO₂ with 1 Al for Ti in 8 formula units, made neutral, in the lowest arrangement found, as a (101) film clamped to the lattice of RuO₂: what makes it neutral changes", "rutile TiO₂ with 1 Al for Ti and 1 interstitial H in 8 formula units, in the lowest arrangement found, as a (hkl) film clamped to the lattice of RuO₂: the film's plane changes", "rutile TiO₂ with 1 Al for Ti and 1 interstitial H in 8 formula units, in the lowest arrangement found, as a (101) film clamped to the lattice of an electrode: the electrode changes"], "method": "Plane-wave PAW DFT in VASP 6.6.1 (a patched build, r10), at 0 K and without spin, in a neutral periodic cell, Ti₇AlHO₁₆. It has a cutoff of 600 eV, mostly the GW potentials, a correction for Pulay stress, and 16 k-points, moved a quarter of a step off Γ. The learned potential PET-MAD relaxed all 5 distinct arrangements of the added and missing atoms, and the film keeps the stress-free cell's. It then searched for distortions from 33 shaken starts, and PBEsol relaxed its lowest minimum. The arrangements had two searches, of which the second and longer favoured symmetric ones, and replaced the first only if PBEsol put it 3 meV per formula unit lower. Each functional relaxed the atoms and the lattice itself, and went on downhill wherever a vibration at Γ was unstable, alone or with a strain, whose stiffness was taken from the learned potential. So only distortions with this cell's period were tried. The film is a bulk cell with no surfaces, which can stretch and shear out of its plane. Its strain is counted from the stress-free cell's lattice in the same functional, with the shear that its dopants' order gives it, and is positive in tension. The electrode gives only its lattice, which is relaxed in that functional without spin. The misfit is between the two crystals' lattices, each averaged to its ideal phase's symmetry. Force constants are by central differences: along all 72 directions in PBEsol, and along the soft and polar ones (11 in r²SCAN+rVV10 and 11 in the LDA) in the others, with PBEsol's between the rest. Optical permittivities and Born charges are by perturbation theory, which VASP doesn't have for meta-GGAs. So each permittivity that is labelled r²SCAN+rVV10 has that functional's structure and forces, but PBEsol's optical part and Born charges on that structure. For fields of 1 MV/cm, the atoms are relaxed at fixed strain under the field's forces on their zero-field Born charges, with the symmetry that the field leaves. Gaps are on a finer mesh through Γ. A hybrid's is for the r²SCAN+rVV10 structure, as PBEsol's gap there plus the hybrid's change from it on a coarse mesh. The dielectric-dependent hybrid is PBE0 with its share of exact exchange set to 1 over PBEsol's mean optical permittivity there.", "definitions": "Permittivities are relative and at fixed strain, for one domain with classical ions at 0 K, and have no part from moving walls, hopping defects or carriers. a, b and c are the conventional axes of the ideal rutile structure, as this cell deforms them. Where it shears them, values along a, b and c are along the three perpendicular directions that lie nearest to them. A mean is a third of the trace. A numerical range is for every force constant being 0.1 eV/Å² stiffer or softer, and a permittivity is given as over a value where a direction that carries a dipole is too flat to resolve. The permittivity between two fields is the change in electric displacement over the change in field, each applied to the relaxed cell. An axis's soft mode is the lowest transverse vibration that gives at least a tenth of the ions' permittivity along it, or else the one that gives most. Where several give about a tenth, a slight change in the forces can change which that is. Even with no strain, a film's plane can split equal vibrations, and so their share. A negative frequency is an imaginary one. A polar distortion is one that allows a polarisation which the ions on their ideal sites wouldn't, and may be only a dopant's off-centring. Shifts are from the nearest ideal sites, less the anions' mean shift. Their polarisation has no part from the electrons, and includes that of the atoms that move around a dopant or vacancy, which isn't ferroelectricity. Space groups hold within 0.012 Å, and coordinations are Hoppe's effective ones. A cell's framework is the bonds of the cations on Ti's sites, up to 1.3 times each one's mean length. The cell counts as its phase while it keeps most of the ideal framework's bonds, gains few others, and keeps roughly its shape, so it may be tilted, distorted, or rebuilt around a dopant.", "known_errors": ["Against measurements, where the first method is judged by marks that were set beforehand. In these checks alone, a cell with any polar distortion counts as having a 1/ε of 0, since none of the measured crystals is ferroelectric.", "1/ε of rutile, anatase, SnO₂ and GeO₂ at room temperature, in r²SCAN+rVV10, PBEsol and the LDA: 7 values are off by a mean 27%, 31% and 21%, or with signs −23%, −31% and −19% (mark 20%). That misses.", "1/ε of rutile, titanates and BaZrO₃ under 50 K, in r²SCAN+rVV10, PBEsol and the LDA: 6 values are off by a mean 32%, 49% and 31%, or with signs −27%, −49% and −2.7% (mark 20%). That misses.", "1/ε between undoped oxides or their axes, in r²SCAN+rVV10, PBEsol and the LDA: 20 changes are off by 23%, 24% and 26% of their mean size (mark 50%); the sign is right in 20, 20 and 20 of 20 (mark 80%). That passes. Scored again afterwards, with each polar cell's own permittivity: 20 changes are off by 24%, 26% and 26% of their mean size; the sign is right in 20, 19 and 20 of 20.", "1/ε with doping or alloying, in rutile, perovskites and MgO, where Al in rutile has only a sign, in r²SCAN+rVV10, PBEsol and the LDA: 7 changes are off by 132%, 122% and 136% of their mean size (mark 50%); the sign is right in 8, 5 and 7 of 10 (mark 80%). That misses. Scored again afterwards, with each polar cell's own permittivity: 7 changes are off by 62%, 72% and 63% of their mean size; the sign is right in 8, 6 and 7 of 10.", "Anatase's soft mode under strain, with no measurement on strained rutile, in r²SCAN+rVV10, PBEsol and the LDA: 3 changes are off by 113%, 121% and 62% of their mean size (mark 50%); the sign is right in 3, 3 and 3 of 3 (mark 100%). That misses.", "SrTiO₃'s permittivity between ±1 MV/cm at room temperature, from a fit that is probably extrapolated, and which of two directions in rutile a field lowers more, in r²SCAN+rVV10, PBEsol and the LDA: 1 value is off by 39%, 54% and 17%, or with signs 39%, 54% and 17% (mark 30%); the sign is right in 1, 1 and 1 of 1 (mark 100%). That misses.", "Undoped oxides' soft modes at room temperature, in r²SCAN+rVV10, PBEsol and the LDA: 11 values are off by a mean 17%, 27% and 15%, or with signs −14%, −27% and −9% (mark 15%). That misses.", "Lattice constants from rutile to RuO₂, IrO₂ and SnO₂, in r²SCAN+rVV10, PBEsol and the LDA: 6 changes are off by 10%, 17% and 16% of their mean size (mark 20%); the sign is right in 6, 6 and 6 of 6 (mark 100%). That passes.", "Undoped oxides' lattice constants at room temperature, in r²SCAN+rVV10, PBEsol and the LDA: 12 values are off by a mean 0.2%, 0.3% and 1.2%, or with signs −0.2%, −0.3% and −1.2% (mark 0.5%). That passes.", "Undoped oxides' optical permittivity, which for the first method is PBEsol's on its structure, in r²SCAN+rVV10, PBEsol and the LDA: 7 values are off by a mean 15%, 16% and 15%, or with signs 15%, 16% and 15% (mark 10%). That misses.", "Undoped oxides' gaps, mostly optical ones, in HSE06, the dielectric-dependent hybrid, r²SCAN+rVV10, PBEsol and the LDA: 18 values are off by a mean 8%, 6%, 29%, 42% and 40%, or with signs −2.6%, 3.0%, −29%, −42% and −40% (mark 10%); 11 changes are off by 38%, 20%, 38%, 48% and 43% of their mean size (mark 50%); the sign is right in 10, 11, 10, 9 and 10 of 11 (mark 80%). That passes.", "Undoped rutile TiO₂ is much too soft here. Its permittivity in r²SCAN+rVV10 is about 270 along a and 440 along c, against a measured 90 and 167 at room temperature, and 115 and 251 at 4 K (Samara and Peercy). So it probably turns polar too readily with strain or dopants. In PBEsol even the stress-free crystal distorts, by its vibration at (½, ½, ¼), which the real one doesn't.", "A ferroelectric cell's permittivity is that of one frozen domain. So a dopant or strain that makes it more polar can lower it here, and yet raise it at room temperature, by bringing the Curie point nearer. No such permittivity has a check against measurements.", "A finer k-mesh moved a soft mode's force constant by up to 0.1 eV/Å² in rutile, anatase and SrTiO₃, which is about 3% of a permittivity of 100, and 30% of one of 1,000. Equivalent axes can differ by as much. Four cases were repeated whole on finer meshes, which moved their gaps by under 1%.", "In the first 63 repeats in Quantum ESPRESSO, with other potentials, PBEsol's 1/ε differed by a median 3%. Soft crystals differed more: KTaO₃'s permittivity was about 330 here and 2,500 there, and BaO's 109 and 75.", "A doped cell is one arrangement, and not an average over them. So the arrangement, and the cell's shape, can decide the sign of a change, and of a trend with the share.", "The learned potential slightly favours polar forms. Of the first 135 cells that were searched again from another seed, two ended lower, by 1 and 4 meV per formula unit. "], "doubts": ["Some of these results are doubtful; see the notes after them."], "static_permittivity_normal_to_the_film": {"r²SCAN+rVV10": 116, "PBEsol": 157, "LDA": 115}, "static_permittivity_along_a_b_c": {"r²SCAN+rVV10": [114, 79.9, 115], "PBEsol": [145, 92.7, 155], "LDA": [112, 72.8, 110]}, "mean_static_permittivity": {"r²SCAN+rVV10": 103, "PBEsol": 131, "LDA": 98.2}, "principal_static_permittivities": {"r²SCAN+rVV10": [65.4, 116, 127], "PBEsol": [74.8, 157, 160], "LDA": [64.8, 110, 120]}, "optical_permittivity_along_a_b_c": {"PBEsol on the r²SCAN+rVV10 structure": [6.7, 6.44, 7.54], "PBEsol": [6.68, 6.42, 7.53], "LDA": [6.8, 6.51, 7.61]}, "normal to the film": {"static_permittivity's_numerical_range": {"r²SCAN+rVV10": [110, 122], "PBEsol": [146, 173], "LDA": [110, 121]}, "permittivity_between_fields_of_±1_MV_per_cm": {"r²SCAN+rVV10": 118, "PBEsol": 151, "LDA": 111}, "polarisation_gained_in_each_field_uC_per_cm2": {"r²SCAN+rVV10": [11.36, 9.44], "PBEsol": [14.68, 11.83], "LDA": [9.88, 9.53]}, "energy_stored_in_each_field_J_per_cm3": {"r²SCAN+rVV10": [5.75, 4.55], "PBEsol": [6.72, 5.57], "LDA": [4.85, 4.63]}}, "soft_mode_along_a_b_c_per_cm": {"r²SCAN+rVV10": [58, 58, 110], "PBEsol": [48, 48, 98], "LDA": [62, 62, 121]}, "its_share_of_the_ions'_permittivity": {"r²SCAN+rVV10": [0.25, 0.19, 0.12], "PBEsol": [0.32, 0.23, 0.5], "LDA": [0.23, 0.16, 0.44]}, "the_cell's_lowest_and_highest_optical_vibration_per_cm": {"PBEsol": [48, 3062]}, "gap_eV": {"r²SCAN+rVV10": 2.6, "PBEsol": 2.24, "LDA": 2.26, "HSE06": 3.8, "dielectric-dependent hybrid": 3.55}, "dielectric-dependent_hybrid's_share_of_exact_exchange": 0.145, "space_group": {"r²SCAN+rVV10": "P1, whose arrangement is itself polar", "PBEsol": "P1, whose arrangement is itself polar", "LDA": "P1, whose arrangement is itself polar"}, "a_b_c_A": {"r²SCAN+rVV10": [4.658, 4.41, 2.951], "PBEsol": [4.663, 4.407, 2.944], "LDA": [4.637, 4.357, 2.921]}, "angles_deg": {"r²SCAN+rVV10": [89.9, 89.4, 89.3], "PBEsol": [89.9, 89.2, 89.2], "LDA": [89.9, 89.4, 89.4]}, "volume_per_formula_unit_A3": {"r²SCAN+rVV10": 30.29, "PBEsol": 30.25, "LDA": 29.5}, "mean_polar_shift_of_Ti_along_a_b_c_A": {"r²SCAN+rVV10": [0.004, -0.028, -0.045], "PBEsol": [0.003, -0.03, -0.048], "LDA": [0.009, -0.021, -0.04]}, "polarisation_of_the_ions'_shifts_by_formal_charges_uC_per_cm2": {"r²SCAN+rVV10": 8.7, "PBEsol": 9.3, "LDA": 7.4}, "as_a_film": {"normal_along_a_b_c": [0.53, 0.0, 0.85], "electrode's_a_c_A": {"r²SCAN+rVV10": [4.466, 3.106], "PBEsol": [4.466, 3.094], "LDA": [4.43, 3.077]}, "strain_of_a_c_that_sets_the_plane_percent": {"r²SCAN+rVV10": [-2.46, 5.56], "PBEsol": [-2.63, 5.41], "LDA": [-2.4, 5.62]}, "mean_stress_in_the_plane_GPa": {"r²SCAN+rVV10": -4.1, "PBEsol": -4.4, "LDA": -3.9}, "energy_over_the_stress-free_cell_meV_per_formula_unit": {"r²SCAN+rVV10": 11.8, "PBEsol": 13.6, "LDA": 10.5}}, "what_explains_them_in_r²SCAN+rVV10": {"by_element": {"Al": {"mean_bond_A": 1.909, "shortest_bond_A": 1.891, "coordination": 6.0, "largest_shift_A": 0.02, "mean_PBEsol_born_charge_along_a_b_c_e": [3.57, 3.54, 3.88]}, "Ti": {"mean_bond_A": 1.941, "shortest_bond_A": 1.834, "coordination": 5.8, "largest_shift_A": 0.21, "mean_PBEsol_born_charge_along_a_b_c_e": [6.1, 5.69, 6.95]}, "O": {"largest_shift_A": 0.25, "mean_PBEsol_born_charge_along_a_b_c_e": [-2.93, -2.76, -3.31]}, "H": {"mean_bond_A": 0.985, "shortest_bond_A": 0.985, "coordination": 1.0, "largest_shift_A": 0.27, "mean_PBEsol_born_charge_along_a_b_c_e": [0.62, 0.89, 0.42]}}, "framework's_bonds": {"ideal": 48, "lost": 0, "new": 0}, "valence_edge": {"over_the_mean_potential_at_the_oxygen_cores_eV": 122.55, "elements'_shares": {"O": 0.96}}, "conduction_edge": {"over_the_mean_potential_at_the_oxygen_cores_eV": 125.15, "elements'_shares": {"Ti": 0.95, "O": 0.05}}}, "changes": {"from": "rutile TiO₂ with 1 Al for Ti and 1 interstitial H in 8 formula units, in the lowest arrangement found, stress-free", "1000 over the mean static permittivity": {"r²SCAN+rVV10": -0.6, "PBEsol": -0.7, "LDA": 1.8, "methods_agree_on_the_sign": "no"}, "the gap, in eV": {"r²SCAN+rVV10": 0.09, "PBEsol": 0.09, "LDA": 0.11, "HSE06": 0.08, "dielectric-dependent hybrid": 0.06, "methods_agree_on_the_sign": "yes"}}, "second_code": {"method": "PBEsol in Quantum ESPRESSO 7.5, with PseudoDojo's norm-conserving potentials at 100 Ry, on VASP's PBEsol structure and k-points. It has its own optical permittivity, Born charges and forces, with the ions free only along VASP's responses to fields. A negative inverse means that this structure is unstable there.", "1000_over_each_principal_static_permittivity": {"VASP": [6.3, 6.4, 13.4], "Quantum ESPRESSO": [6.7, 7.0, 14.1]}, "mean_optical_permittivity": {"VASP": 6.88, "Quantum ESPRESSO": 6.78}, "its_pressure_less_VASP's_GPa": -0.6}, "r²SCAN+rVV10_structure": {"cell_A": [[4.686, 4.437, -0.152], [4.624, -4.382, -0.163], [-4.92, -0.028, -5.738]], "fractional_positions": {"Al": "0.3724 0.8718 0.7455", "Ti": "0.1285 0.6452 0.2690; 0.8823 0.3905 0.7632; 0.2413 0.2569 0.5037; 0.6190 0.1317 0.2659; 0.0279 0.0158 0.9992; 0.7439 0.7518 0.4982; 0.4889 0.4845 0.9923", "O": "0.3915 0.1719 0.7486; 0.3570 0.5730 0.7488; 0.0565 0.7704 0.5050; 0.4484 0.7378 0.5045; 0.1063 0.3245 0.2482; 0.1406 0.9306 0.2448; 0.1967 0.4836 0.0022; 0.8568 0.0756 0.7495; 0.8951 0.6809 0.7496; 0.5516 0.2687 0.5004; 0.9438 0.2340 0.4989; 0.6432 0.4236 0.2461; 0.3086 0.0154 0.9909; 0.6950 0.9562 0.9879; 0.6076 0.8212 0.2481; 0.8003 0.5305 0.9994", "H": "0.7248 0.8039 0.9900"}}, "notes_on_the_results": {"doubts": ["The dopants have one of several orientations to the film, the same at every strain. In the stress-free cell, PBEsol's permittivity is 144 normal to this plane, and 131 to 170 over the planes that are equivalent without dopants or distortions.", "Since the film keeps the shear of its dopants' order, lengths in its plane differ by up to 1.4% in r²SCAN+rVV10 from those of an unsheared film on that electrode, whose permittivity could differ by tens of percent."]}, "run_times": ["a search with the learned potential PET-MAD, 3 runs (12 to 25 atoms): 31 to 136 s each on 16 vCPUs (AMD EPYC).", "a search with the learned potential PET-MAD (25 atoms): 141 s on 32 vCPUs (AMD EPYC).", "PBEsol permittivity and Born charges by perturbation theory in Quantum ESPRESSO (25 atoms): 2,189 s on 16 vCPUs (Intel Xeon).", "PBEsol forces on displaced atoms in Quantum ESPRESSO, 3 runs (25 atoms): 579 to 645 s each on 16 vCPUs (AMD EPYC, Intel Xeon)."]}